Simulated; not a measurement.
{"property": "binding of a point defect to a dislocation", "host": "Si", "host_structure": "diamond-cubic", "dislocation": "perfect 60° dislocation", "burgers_vector": "1/2⟨110⟩, 3.85 Å long", "line": "⟨110⟩", "glide_plane": "{111}", "form": "glide set, with a 5/7 ring and its core atoms paired along the line (rings as seen along the line)", "defect": "interstitial Hf", "series": ["Interstitials at the perfect 60° dislocation (glide set) in Si, by defect", "Interstitial Hf at the dislocations of Si, by dislocation", "Interstitial Hf at the perfect 60° dislocation (glide set) in diamond-cubic elements, by host"], "definition": "The defect's energy in the perfect crystal less that at its best place found at the core, each over the same cell without it, so that a positive value means attraction. The defect is defined by the atoms added and removed, and may take any shape. The main value has the Fermi level at the middle of each method's own gap, and on each side the charge that HSE06 makes stable there, among those found. The cores' own bands keep their filling.", "cell": "A periodic cell of 576 atoms, 15.4 Å long along the line, has two straight dislocations of opposite sign. Each lies 18 Å from the nearest other, and the cell was strained to cancel its mean stress, except along the line. They were begun undissociated, and the cell is too small for widely split partials. One dislocation takes the defect.", "method": "Plane-wave PAW DFT in our DFT code, at 0 K, with no vibrations or spin–orbit coupling. Every run has a cutoff of 330 eV (the middle of its fade, and below the program's default for many elements) and Gaussian smearing of 0.01 eV. r²SCAN relaxed the structures, at its own lattice. The values in HSE06 and a dielectric-dependent r²SCAN hybrid (8.5% exact exchange, which is 1/ε∞ in r²SCAN) are single points on those. Each supercell's energy follows our DFT code's search for lower electronic states, magnetic ones included. The reference is a perfect supercell of 576 atoms with the same length along the line. Forces are under 0.02 eV/Å, at the k-point (¼, ¼, ¼). Charged cells have Kumagai and Oba's correction, with r²SCAN's static permittivity (a mean of 11.7), and the two cells are aligned by the potential at the atoms farthest from the cores. A charge counts only where our own test finds its carriers bound to the defect, and not spread through the cell or along a core. A carrier that only a hybrid's own relaxation would trap is missed.", "search": "At the core the learned potential PET-MAD made 96 relaxations, from unlike hollows and other places and from random leaps. At each charge of the main search another learned potential relaxed 76 starts. In 64 more in all, the interstitial had changed places with a near atom. DFT relaxed 7 structures: the lowest of those, and at other charges its own lowest. The perfect crystal was searched likewise, with 6 in DFT.", "known_errors": "This kind of calculation missed its small check against measurements. In Si, r²SCAN binds neutral O 44% and neutral B 90% more strongly than measured, and neutral Au 53% more weakly, though measurements average over sites. A weaker check of sites, mostly against images of nitride alloys, passed with 9 of 10: in eight cases in GaN, AlN and diamond (four from one experiment) r²SCAN puts the solute on the observed side of the core, as its size alone would, and in GaN it picks the dislocation that gathers more Al, but not the one that gathers more Mg. Binding energies in other hosts, and the charge levels, are unchecked. In 15 repeats, a cell with 1.8 times the atoms changed r²SCAN's binding by 0.025 eV (3%) on average, and by up to 0.08 eV (20%) for a charged dopant in GaAs. In 5, a longer line changed it by 0.016 eV (1%) on average. In 29 random cases, two searches from different seeds, one twice as wide and neither with exchanges of atoms, gave main values within 0.05 eV in 25. For a vacancy and an interstitial in SiC they differed by 0.6 and 0.7 eV (19 and 66%). In 6 cases the energy at some charge differed by over 0.1 eV, so the other charges and the levels are less sure. On 67 bindings in 14 semiconductors, r²SCAN in VASP differed by 0.024 eV (2%) on average, and at most by 0.18 eV (43%), for Cu in InP. That leaves out five in which VASP ended in another spin state, and those in which it gave no value. In 58 tests of r²SCAN, PBEsol and RPBE on small cells, these settings gave forces within 0.5% of those at 600 eV with the default cores.", "doubts": ["Some of these results are doubtful; see the notes after them."], "charge": {"at_the_core": 1, "in_the_perfect_crystal": 1}, "binding_energy_eV": {"r²SCAN": 1.39, "HSE06": 1.38, "dielectric-dependent r²SCAN hybrid": 1.4}, "agreement": "All find attraction. They span 0.02 eV, or 1% of their mean size.", "by_charge": {"+3": {"r²SCAN at the core": "not calculated", "r²SCAN in the perfect crystal": "10 Si at 2.51–2.85 Å, 1.0 μB, and metastable, as freeing carriers to a band gains 0.13 eV"}, "+2": {"r²SCAN at the core": "not calculated", "r²SCAN in the perfect crystal": "10 Si at 2.47–2.87 Å, 0.0 μB"}, "+1": {"r²SCAN at the core": "9 Si at 2.60–3.14 Å, 1.0 μB", "r²SCAN in the perfect crystal": "10 Si at 2.51–2.80 Å, 3.0 μB", "binding_eV": {"r²SCAN": 1.39, "HSE06": 1.38}}, "0": {"r²SCAN at the core": "9 Si at 2.56–3.13 Å, 0.0 μB", "r²SCAN in the perfect crystal": "10 Si at 2.48–2.87 Å, 0.0 μB", "binding_eV": {"r²SCAN": 1.7, "HSE06": 1.73}}, "−1": {"r²SCAN at the core": "not calculated", "r²SCAN in the perfect crystal": "10 Si at 2.48–2.82 Å, 1.0 μB"}, "−2": {"r²SCAN at the core": "not calculated", "r²SCAN in the perfect crystal": "10 Si at 2.49–2.80 Å, 0.0 μB, and metastable, as freeing carriers to a band gains 0.16 eV"}}, "charge_levels": {"about": "Transitions between the charges that count, in eV above the perfect crystal's valence edge, so with no shallow, hydrogen-like ones. HSE06 has only the charges that r²SCAN makes stable in or near its gap, at the core or in the crystal. The core's are given only within the window in which the clean core stays neutral, as judged by the clean array's bands and by opening a bond to trap two carriers.", "r²SCAN": {"crystal's_gap": 0.77, "in_the_perfect_crystal": {"+1/0": 0.63, "0/−1": 0.72}, "window": [0.21, 0.34], "at_the_core": "none found", "binding_eV_with_the_Fermi_level_at_the_window's_ends": [1.39, 1.41]}, "HSE06": {"crystal's_gap": 1.15, "in_the_perfect_crystal": {"+3/+2": 0.07, "+2/+1": 0.25, "+1/0": 0.95, "0/−1": 1.1}, "window": [0.23, 0.73], "at_the_core": {"+1/0": 0.61}, "binding_eV_with_the_Fermi_level_at_the_window's_ends": [1.36, 1.5]}}, "by_place": {"about": "r²SCAN's binding at each unlike place that it relaxed, with the charge +1 there and in the perfect crystal.", "columns": ["x from the core's middle (Å)", "y", "the clean site's volume (% over the crystal's)", "nearest atoms", "binding (eV)"], "rows": [[0.6, -2.2, 6.7, "9 Si at 2.60–3.14 Å, with 1 μB, for 3 in the crystal", 1.39], [0.6, -2.2, 11.1, "9 Si at 2.57–3.17 Å, with 1 μB, for 3 in the crystal", 1.25], [-0.8, -1.2, 7.2, "9 Si at 2.61–3.16 Å, with 1 μB, for 3 in the crystal", 0.91], [-1.1, 0.8, -1.3, "9 Si at 2.57–3.10 Å, with 1 μB, for 3 in the crystal", 0.9]]}, "structures_in_r²SCAN": {"about": "Of the main states. Atoms are given in Å from the guest, with z along the line, and at the core y normal to {111}. The crystal's nearest neighbours are 2.36 Å apart. An interstitial's clean site is the six nearest atoms of the clean cell. A Löwdin charge depends on its basis, and suits only a comparison of the two places.", "clean_core": {"period_ang": 7.7, "in_7.70_ang_of_line": {"rings_of_3_4_5_or_7_atoms": {"5": 5, "7": 6}, "atoms_without_their_four_usual_neighbours": {}}, "shortest_and_longest_bonds_ang": {"Si–Si": [2.28, 2.54]}, "least_and_greatest_bond_angle_deg": [91, 138]}, "at_the_core": {"ang_from_the_core's_middle": 2.2, "side": "away from the extra half-plane (stretched)", "clean_site's_Voronoi_volume_percent_over_the_crystal's": 6.7, "electron's_potential_energy_at_the_clean_site_over_the_far_atoms'_eV": -0.22, "nearest_atoms": "9 Si at 2.60–3.14 Å", "host_atoms_that_moved_over_0.3_bonds": 0, "Lowdin_charge_e": 0.51, "moment_added_to_the_cell_muB": 1.0, "guest's_Hirshfeld_moment_muB": 0.23, "charge_correction_eV": 0.06, "atoms": ["Hf 0.00 0.00 0.00", "Si 1.45 -0.87 -1.98", "Si 1.63 -0.71 1.92", "Si -1.45 -1.65 1.54", "Si 1.23 2.50 0.05", "Si -1.13 2.60 0.28", "Si -2.71 -0.96 -0.39", "Si -1.32 -1.57 -2.21", "Si 2.59 -1.69 -0.03", "Si 1.91 1.50 -1.98", "Si 2.20 1.55 1.99", "Si -3.01 1.42 -0.52", "Si -1.15 2.63 2.71"]}, "in_the_perfect_crystal": {"nearest_atoms": "10 Si at 2.51–2.80 Å", "host_atoms_that_moved_over_0.3_bonds": 0, "Lowdin_charge_e": 0.06, "moment_added_to_the_cell_muB": 3.0, "guest's_Hirshfeld_moment_muB": 0.8, "charge_correction_eV": 0.07, "atoms": ["Hf 0.00 0.00 0.00", "Si 1.19 -0.84 -2.05", "Si 1.19 -0.84 2.05", "Si -2.37 -0.84 0.00", "Si 0.00 2.51 0.00", "Si -2.29 1.62 0.00", "Si 1.15 1.62 -1.98", "Si 1.15 1.62 1.98", "Si -1.14 -1.62 -1.98", "Si -1.14 -1.62 1.98", "Si 2.29 -1.62 0.00"]}}, "notes_on_the_results": {"doubts": ["In r²SCAN the clean cell would itself take up charge at that Fermi level, so the neutral line isn't the true reference there."]}, "run_times": ["r²SCAN relaxation of the host alone in the dipole's cell, with a search for lower electronic states, in our DFT code (576 atoms): 521 s on 32 vCPUs (Intel Xeon).", "a search of a defect's sites and shapes, with the learned potential PET-MAD, 2 runs (576 atoms): 281 to 298 s each on 16 vCPUs (AMD EPYC).", "r²SCAN relaxation of the defect in the dipole's cell, with a search for lower electronic states, in our DFT code, 7 runs (577 atoms): 46 to 56 s each on one H100.", "relaxations with a learned potential, and not DFT, 18 runs (577 atoms): 6 to 19 s each on one shared H100.", "HSE06 single point of the defect in the dipole's cell, with a search for lower electronic states, in our DFT code, 2 runs (577 atoms): 64 s each on one H100.", "HSE06 single point of the host alone in the dipole's cell, with a search for lower electronic states, in our DFT code (576 atoms): 46 s on one H200.", "r²SCAN relaxation of carriers that the clean core traps, in the dipole's cell, with a search for lower electronic states, in our DFT code, 2 runs (576 atoms): 480 to 506 s each on 32 vCPUs (AMD EPYC).", "dielectric-dependent r²SCAN hybrid single point of the defect in the dipole's cell, with a search for lower electronic states, in our DFT code (577 atoms): 77 s on one H100.", "dielectric-dependent r²SCAN hybrid single point of the host alone in the dipole's cell, with a search for lower electronic states, in our DFT code (576 atoms): 60 s on one H200.", "r²SCAN relaxation of the host alone in the perfect supercell, with a search for lower electronic states, in our DFT code (576 atoms): 321 s on 32 vCPUs (AMD EPYC).", "r²SCAN relaxation of the defect in the perfect supercell, with a search for lower electronic states, in our DFT code, 6 runs (577 atoms): 48 to 166 s each on one H100.", "HSE06 single point of the defect in the perfect supercell, with a search for lower electronic states, in our DFT code, 6 runs (577 atoms): 71 to 604 s each on one H100.", "HSE06 single point of the host alone in the perfect supercell, with a search for lower electronic states, in our DFT code (576 atoms): 47 s on one H100.", "dielectric-dependent r²SCAN hybrid single point of the defect in the perfect supercell, with a search for lower electronic states, in our DFT code (577 atoms): 70 s on one H100.", "dielectric-dependent r²SCAN hybrid single point of the host alone in the perfect supercell, with a search for lower electronic states, in our DFT code (576 atoms): 56 s on one H200."]}